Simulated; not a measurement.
{"formula": "Cs(NH3)NH2", "space_group": "Pnma", "property": "dielectric response", "method": {"name": "r²SCAN perturbation theory, at 0 K", "program": "dft", "known_error": "In our tests against measurements, in r²SCAN, electronic permittivities of main-group and closed-shell compounds were typically 4% too high (65 crystals), but no tested crystal was molecular or hydrogen-bonded."}, "notes": ["Harmonic stretches of bonds to H lie several per cent above the real ones.", "The indices and the reflectance, at normal incidence, hold well below the gap and above the vibrations, and the polarisability is by Clausius and Mossotti's relation. A single permittivity is a mean over directions, and the single index and the reflectance follow from the mean electronic permittivity. The principal indices are listed lowest first, and the birefringence is their spread.", "Tensors have x along a and y in the plane of a and b, and a Born tensor is that of the atom at its site's listed position, with a row for each direction of the field. An element's sites are numbered in the structure's order.", "The listed frequencies are harmonic, at Γ and transverse, with each degenerate set given once. Stability away from Γ wasn't calculated.", "The remaining notes are on the crystal's structure and ground state.", "The gap in r²SCAN is typically 20 to 30% too narrow, by our tests."], "caution": "Some of these results are doubtful; see the notes after them.", "structure": {"cell": {"a": 7.015, "b": 5.636, "c": 9.813}, "sites": [["Cs", "4c", 0.2047, 0.25, 0.0541], ["N", "4c", 0.1217, 0.25, 0.3695], ["N", "4c", 0.387, 0.25, 0.7231], ["H", "4c", 0.1164, 0.25, 0.4738], ["H", "4c", 0.2426, 0.25, 0.7121], ["H", "4c", 0.2658, 0.25, 0.3522], ["H", "8d", 0.0882, 0.6009, 0.282]], "relaxed_in": "r²SCAN", "starting_structure": "a calculated one from the Materials Project"}, "values": {"static_permittivity": null, "electronic_permittivity": 2.67, "ionic_permittivity": null, "refractive_index": 1.63, "principal_refractive_indices": [1.59, 1.607, 1.702], "birefringence": 0.111, "reflectance_below_the_gap": 0.058, "electronic_polarisability_Å3_per_formula_unit": 8.28, "static_permittivity_tensor": null, "electronic_permittivity_tensor": [[2.53, 0, 0], [0, 2.9, 0], [0, 0, 2.58]], "born_charges_e": [{"site": "Cs", "mean": 1.28, "tensor": [[1.32, 0, -0.06], [0, 1.14, 0], [0.01, 0, 1.39]]}, {"site": "N1", "mean": -1.29, "tensor": [[-0.97, 0, 0.11], [0, -1.86, 0], [0.09, 0, -1.04]]}, {"site": "N2", "mean": -1.1, "tensor": [[-0.63, 0, 0.04], [0, -1.61, 0], [0.05, 0, -1.06]]}, {"site": "H1", "mean": 0.03, "tensor": [[0.18, 0, 0], [0, 0.28, 0], [-0.03, 0, -0.37]]}, {"site": "H2", "mean": 0.21, "tensor": [[0.07, 0, 0.1], [0, 0.22, 0], [-0.03, 0, 0.33]]}, {"site": "H3", "mean": 0.03, "tensor": [[-0.36, 0, 0], [0, 0.25, 0], [0.05, 0, 0.2]]}, {"site": "H4", "mean": 0.42, "tensor": [[0.2, 0.02, 0.07], [0.07, 0.79, -0.23], [0.02, -0.26, 0.28]]}], "infrared_active_frequencies_cm-1": [20, 69, 93, 94, 132, 140, 140, 173, 181, 184, 197, 207, 311, 340, 356, 423, 464, 466, 500, 724, 1248, 1251, 1550, 1559, 1680, 1684, 1704, 3137, 3144, 3190, 3353, 3354, 3438, 3438, 3486, 3490], "permittivity_that_each_adds": null, "other_optical_frequencies_cm-1": [22, 35, 38, 41, 55, 57, 64, 82, 91, 102, 103, 134, 136, 166, 168, 170, 172, 174, 175, 208, 224, 287, 333, 340, 347, 367, 403, 405, 423, 452, 464, 477, 491, 516, 726, 729, 732, 1242, 1260, 1550, 1563, 1680, 1684, 1695, 1724, 1725, 3141, 3146, 3190, 3190, 3190, 3353, 3353, 3438, 3440, 3486, 3489], "highest_polar_longitudinal_frequency_cm-1": 3490}, "ground_state": {"method": "r²SCAN", "program": "dft", "energy_above_hull_meV_per_atom": 15, "magnetic_order": "none"}, "notes_on_the_results": {"notes": ["The static permittivity is too unsure to count as a result. A polar vibration, at 20 cm⁻¹, is too near zero to tell whether the crystal would distort, since for such a vibration a real frequency under 24 cm⁻¹ can't be told from an imaginary one. As calculated, the static permittivity would be 5.45 along a, 11.4 along b and 7.49 along c, with a mean of 8.11. The polar vibrations' mean frequency, weighted by what each adds and taken over inverse squares, is only roughly 56 cm⁻¹.", "The lowest optical vibration's kinetic energy is 89% Cs, and the highest one's 94% H.", "The structure's symmetry forbids piezoelectricity.", "The remaining notes are on the crystal's structure and ground state.", "The crystal lies 15 meV per atom above another structure of this formula, one from the Materials Project in space group Pnma too but with its atoms arranged differently."]}, "run_times": {"this_property": ["r²SCAN DFPT Γ-point phonons, permittivity and Born charges with their ground state (32 atoms, 54 k-points, further k-points of its own for the field's response): 88 s on 16 vCPUs (Intel Xeon)."]}}